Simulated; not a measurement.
{"formula": "C18H15F4IrNO", "space_group": "P-1", "property": "orbital make-up of the electronic states", "method": {"name": "r²SCAN+rVV10, with Löwdin's projections of the states", "program": "our DFT code", "known_error": "In our tests on 61 crystals, our DFT code and VASP agreed within 0.05 eV on a centre and 1 point on a share nine times in ten, but another choice of orbitals often changes a share by 10 to 60% of itself, and typically moves a centre by 0.1 eV, or by 0.3 for an early metal's d and 0.7 for a metal's p."}, "notes": ["Our DFT code projects the states on free atoms' orbitals, made orthogonal by Löwdin's method, and our own script averages over energy, so counts and shares are approximate.", "A shell's centre is the mean energy of the middle 80% of its filled states, over all its element's atoms, and its marks are the means around their 10% and 90% points. Its count includes its share of the bonds, so a formally empty shell has one too.", "What a shell has below the lowest energy that is counted, as in the 2s bands of N, O and F, is left out, so its count can be short.", "Energies are from the valence-band top, and states are counted down to −12 eV. A shell may have gaps between its marks, so its centre is a mean and needn't be a level. Weight in a distant band can pull a mark far out, and the centre too.", "The shares of the highest filled and the lowest empty state are means over any states that are degenerate with them. Those within 0.3 eV can differ, since a flatter band nearby can outweigh that state.", "The rest of the states lies in shells that aren't named, such as most elements' outer s, or in no orbital, as between the atoms. Most metals' empty p shells aren't projected on, so their neighbours' counts and shares take in part of that weight.", "These states are calculated without spin–orbit coupling, which would split Ir 5d.", "The remaining notes are on the crystal's structure and ground state.", "In a crystal of molecules, the gap in r²SCAN+rVV10 was typically 35 to 45% narrower than by G₀W₀ in our tests."], "structure": {"cell": {"a": 8.346, "b": 9.286, "c": 11.686, "alpha": 72.51, "beta": 76.7, "gamma": 64.46}, "sites": [["N", "2i", 0.1314, 0.281, 0.4702], ["H", "2i", -0.0071, 0.9805, 0.2521], ["H", "2i", 0.0305, 0.8064, 0.927], ["H", "2i", 0.0391, 0.9446, 0.6186], ["H", "2i", 0.0416, 0.3554, 0.0024], ["H", "2i", 0.0991, 0.6397, 0.8596], ["H", "2i", 0.1248, 0.859, 0.3711], ["H", "2i", 0.2378, 0.504, 0.0956], ["H", "2i", 0.2975, 0.4163, 0.9696], ["H", "2i", 0.3224, 0.951, 0.6917], ["H", "2i", 0.3535, 0.9614, 0.4962], ["H", "2i", 0.3874, 0.7968, 0.4352], ["H", "2i", 0.342, 0.7906, 0.8219], ["H", "2i", 0.4642, 0.3953, 0.0505], ["H", "2i", 0.4363, 0.1388, 0.5803], ["H", "2i", 0.4682, 0.7484, 0.6832], ["Ir", "2i", 0.4227, 0.9763, 0.1227], ["C", "2i", 0.0133, 0.2798, 0.0894], ["C", "2i", 0.031, 0.3827, 0.4058], ["C", "2i", 0.0618, 0.9839, 0.3193], ["C", "2i", 0.0665, 0.3515, 0.7394], ["C", "2i", 0.0937, 0.4925, 0.6707], ["C", "2i", 0.1719, 0.1954, 0.1574], ["C", "2i", 0.1934, 0.0607, 0.2625], ["C", "2i", 0.195, 0.2262, 0.8087], ["C", "2i", 0.2546, 0.5002, 0.6778], ["C", "2i", 0.3162, 0.2465, 0.1426], ["C", "2i", 0.3307, 0.3977, 0.0592], ["C", "2i", 0.3365, 0.865, 0.0643], ["C", "2i", 0.3546, 0.025, 0.3077], ["C", "2i", 0.3594, 0.2282, 0.8151], ["C", "2i", 0.3801, 0.3734, 0.7479], ["C", "2i", 0.4198, 0.9034, 0.4201], ["C", "2i", 0.4161, 0.8368, 0.7404], ["C", "2i", 0.4328, 0.1392, 0.232], ["O", "2i", 0.2672, 0.798, 0.0372], ["F", "2i", 0.0853, 0.6615, 0.2634], ["F", "2i", 0.1543, 0.0965, 0.8708], ["F", "2i", 0.2873, 0.6327, 0.6136], ["F", "2i", 0.4683, 0.6064, 0.2553]], "relaxed_in": "r²SCAN+rVV10", "starting_structure": "a measured one from the Crystallography Open Database"}, "values": {"filled_shells": {"N 2p": {"electrons_per_atom": 3.5, "centre_eV": -4.53, "lower_mark_eV": -5.5, "upper_mark_eV": -3.1}, "H 1s": {"electrons_per_atom": 0.7, "centre_eV": -5.82, "lower_mark_eV": -9.9, "upper_mark_eV": -3.7}, "Ir 5d": {"electrons_per_atom": 7.5, "centre_eV": -3.07, "lower_mark_eV": -7.5, "upper_mark_eV": -0.9}, "C 2p": {"electrons_per_atom": 2.6, "centre_eV": -5.91, "lower_mark_eV": -9.5, "upper_mark_eV": -2.4}, "O 2p": {"electrons_per_atom": 4.4, "centre_eV": -6.51, "lower_mark_eV": -9.2, "upper_mark_eV": -2.9}, "F 2p": {"electrons_per_atom": 5.0, "centre_eV": -7.12, "lower_mark_eV": -9.9, "upper_mark_eV": -4.5}}, "shares_within_0.3_eV_of_the_valence_band_top_percent": {"C 2p": 43, "Ir 5d": 41, "H 1s": 4, "O 2p": 2, "N 2p": 1, "F 2p": 1, "the rest": 9}, "shares_within_0.3_eV_of_the_conduction_band_bottom_percent": {"C 2p": 68, "N 2p": 14, "Ir 5d": 9, "F 2p": 3, "H 1s": 1, "O 2p": 1, "the rest": 5}, "shares_of_the_highest_filled_state_percent": {"C 2p": 43, "Ir 5d": 42, "H 1s": 4, "O 2p": 2, "F 2p": 1, "N 2p": 1, "the rest": 8}, "shares_of_the_lowest_empty_state_percent": {"C 2p": 58, "Ir 5d": 20, "N 2p": 11, "F 2p": 2, "H 1s": 2, "O 2p": 1, "the rest": 6}}, "ground_state": {"method": "r²SCAN+rVV10", "program": "our DFT code", "energy_above_hull_meV_per_atom": 295, "magnetic_order": "none"}, "run_times": {"this_property": ["Our DFT code, r²SCAN+rVV10 single point with density of states (80 atoms, 36 k-points, 280-point k-mesh for the density of states): 5.8 min on 16 vCPUs (Intel Xeon)."]}}